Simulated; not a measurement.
{"formula": "PdCrO4", "space_group": "Cmcm", "property": "electric field gradients and quadrupole couplings", "method": {"name": "r²SCAN", "program": "dft", "known_error": "In our tests on 74 crystals, none a known magnet or with a U, 83 quadrupole couplings lay typically 10% from the measured ones, but small ones can be far off, and in four salts with nearly degenerate d orbitals Fe's Mössbauer splittings were mostly 1.6 to 3 times too large."}, "notes": ["The gradients are for atoms at rest. Vzz is the tensor's principal value of largest size. A coupling is the size of eQVzz/h, for the isotope's tabulated quadrupole moment Q (Stone, IAEA, INDC(NDS)-0833, 2021). A site's number counts its element's sites in the structure's order.", "The gradients are those of the magnetic state, whose order, uneven filling of the orbitals or slight distortion can give a site a gradient or an asymmetry that the structure's symmetry forbids. Where it makes a site's atoms differ, the largest is given. An NQR line leaves out the hyperfine field of that order, which would split it.", "The remaining notes are on the crystal's structure and ground state.", "r²SCAN can choose the wrong magnetic order, or give one to a crystal that really has none."], "caution": "Some of these results are doubtful; see the notes after them.", "values": {"sites": {"Pd": {"Vzz_1e21_V_per_m2": null}, "Cr": {"Vzz_1e21_V_per_m2": 1.07, "asymmetry": 0.72, "isotope": "53Cr", "quadrupole_coupling_size_MHz": 3.89, "highest_NQR_line_MHz": 2.11}, "O1": {"Vzz_1e21_V_per_m2": 4.39, "asymmetry": 0.21, "Vzz_axis": "at 34° to its shortest bond (to Cr)", "isotope": "17O", "quadrupole_coupling_size_MHz": 2.71, "highest_NQR_line_MHz": 0.807}, "O2": {"Vzz_1e21_V_per_m2": -5.98, "asymmetry": 0.34, "isotope": "17O", "quadrupole_coupling_size_MHz": 3.7, "highest_NQR_line_MHz": 1.09}}}, "structure": {"cell": {"a": 5.599, "b": 8.401, "c": 6.603}, "sites": [["Pd", "4a", 0, 0, 0], ["Cr", "4c", 0, 0.3565, 0.25], ["O", "8f", 0, 0.2464, 0.0481], ["O", "8g", 0.2502, 0.4703, 0.25]], "relaxed_in": "r²SCAN", "starting_structure": "a calculated one from the Open Quantum Materials Database"}, "ground_state": {"method": "r²SCAN", "program": "dft", "energy_above_hull_meV_per_atom": 22, "magnetic_order": "antiferromagnetic"}, "notes_on_the_results": {"notes": ["In 10²¹ V/m², Vzz comes out as +2.55 (asymmetry 0.82) at Pd. That isn't given as a value, since it's what is left of large parts that cancel, on which our codes have disagreed.", "By Löwdin's projections, O1's p orbital along the axis of Vzz holds 1.50 electrons, and the two across it 1.59 each on average; O2's p orbital along the axis of Vzz holds 1.69 electrons, and the two across it 1.57 each on average. These counts move charge from anions to cations, so they compare only between sites with like neighbours, and to about 0.03 electron. In our tests an imbalance of under 0.2 electron followed the gradient poorly.", "Where the asymmetry is near 1, Vzz's sign and axis say little.", "The remaining notes are on the crystal's structure and ground state.", "In its magnetic order, a distortion shifts atoms by up to 0.02 Å, which is averaged out in the structure that is given.", "Without a U, the gap in r²SCAN of a compound with moments on an open d shell can be several times too narrow."]}, "run_times": {"this_property": ["r²SCAN single point with electric field gradients (24 atoms, 144 k-points, spin-polarised): 34 s on 16 vCPUs (Intel Xeon).", "r²SCAN single point (24 atoms, 144 k-points, spin-polarised): 64 s on 16 vCPUs (Intel Xeon).", "Together these used 26 vCPU-minutes."]}}